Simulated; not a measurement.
{"formula": "TaNbRhIr", "space_group": "I-4m2", "property": "optical response and colour of a metal", "method": {"name": "r²SCAN", "program": "dft", "known_error": "In our tests on 21 metals, its reflectance near 633 nm missed the measured one by 4 percentage points in the median, but by 19 to 28 in copper, TiN and AuAl₂, and in an earlier test by 38 in VN."}, "notes": ["The spectrum is that of independent particles, without local fields or spin–orbit coupling. The free electrons' damping isn't calculated, but taken as 0.1 eV. The transitions between bands are smeared by 0.1 eV, and their lifetimes, which would smooth peaks and dips, are left out.", "A reflectance is a flat surface's at normal incidence, and the colour is that of its mirror reflection in daylight. They and ε are means over polarisations. The film is free-standing and has that mean ε, and the sunlight is AM1.5G. The sphere is far smaller than the wavelength, and a value for a range is a mean over photon energy.", "The lowest plasmon is taken as the first energy at which ε₁ rises through zero with an ε₂ under 2, or under 5 if that zero is sharp. The strongest peak of energy loss can lie far higher. Over 8 eV ε₁ often grazes zero, so the plasmon can be many eV wide, and another zero could have counted. Its energy hasn't been tested against measurement."], "values": {"unscreened_plasma_energy_of_free_electrons_eV": 6.93, "least_unscreened_plasma_energy_over_polarisations_eV": 5.71, "polarisation_of_plasmon_and_onset": "across c", "lowest_plasmon_eV": 13.35, "interband_onset_eV": null, "reflectance_percent": {"450 nm": 61, "550 nm": 58, "633 nm": 52, "650 nm": 50}, "permittivity_at_633_nm": {"ε1": 13, "ε2": 24}, "interband_ε2": {"0.5 eV": 81, "0.75 eV": 28, "1 eV": 19, "1.25 eV": 11, "1.5 eV": 12, "2 eV": 25, "3 eV": 23, "5 eV": 12}, "colour_CIELAB": {"L*": 80, "a*": -2, "b*": -4, "C*": 4}, "sunlight_absorbed_by_an_opaque_piece_percent": 36, "daylight_through_a_10_nm_film_percent": 13, "width_of_hyperbolic_range_eV": 0.0, "absorption_of_a_small_sphere_in_water_um2_per_um3": {"400 to 700 nm": 8.8, "700 to 1350 nm": 6.5}, "mean_interband_ε2_from_800_to_2500_nm": 23}, "structure": {"cell": {"a": 4.049, "c": 7.672}, "sites": [["Ta", "2a", 0, 0, 0], ["Nb", "2b", 0, 0, 0.5], ["Rh", "2c", 0, 0.5, 0.25], ["Ir", "2d", 0, 0.5, 0.75]], "relaxed_in": "r²SCAN", "starting_structure": "a calculated one from the Alexandria database"}, "ground_state": {"method": "r²SCAN", "program": "dft", "energy_above_hull_meV_per_atom": 39, "magnetic_order": "none"}, "notes_on_the_results": {"notes": ["The free electrons' plasma energy is 6.93 eV (7.5 across c and 5.7 along c). The plasmon is given for light polarised across c, where the crystal conducts best. That polarisation's ε₁ first rises through zero at 1.50 eV, but with an ε₂ of 14 that is too damped to count as a plasmon. The lowest zero that is sharp, or has little loss, is the plasmon at 13.35 eV.", "Up to 8 eV, the mean ε₂ of the transitions between bands has a local peak of 32 at 2.3 eV. For light polarised across c, the ε₂ of the transitions between bands is already over 1 at 0.3 eV, the lowest energy that is looked at, so no onset is given. A clear window, in which it stays under 1 just above the plasmon, is looked for only where the plasmon lies under 5 eV.", "At 633 nm, depending on the polarisation, it reflects 54% across c and 48% along c, a contrast of 6 points.", "Between 0.5 and 5 eV, a small sphere of it in water absorbs with its most prominent peak at 1.46 eV, where its cross-section for each volume is 12 μm² per μm³ and ε is −4.6 + 10i for the polarisation that absorbs most. By 5 eV that cross-section has risen further, to 44. The sphere's plasmon needs ε₁ near −3.5 and a small ε₂.", "From 3.26 eV to 4.63 eV, ε₁ is negative for one polarisation and positive for another, and that is the widest of several such stretches. But to count as hyperbolic it has to be larger in size than ε₂ in both, and no such range is 0.05 eV wide. Within that stretch it comes nearest at 3.82 eV, where ε is −4.7 + 14i across c and 5.0 + 15i along c."]}, "run_times": {"this_property": ["r²SCAN single point with independent-particle optics (4 atoms, 972 k-points, 486-point k-mesh for the optics, 72 bands, k·p interpolation between the k-points): 40 s on 4 vCPUs (AMD EPYC)."]}}